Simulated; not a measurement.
{"fragment": "Ti(CH3CH(CH3)O)2", "formula": "TiC6H14O2", "face": "C54-TiSi₂(111)", "about": "Part of a network of reactions for the thermal atomic layer deposition of TiSi2 on itself. The slab was cut from the crystal at rev-vdW-DF2's lattice (a = 4.805, b = 8.267, c = 8.541 Å), and is 6.9 Å thick, with its lowest 42% of atoms held and Si outermost. In rev-vdW-DF2 it had the lowest surface energy of 26 endings of 9 low-index faces that aren't polar, each in its smallest cell, at chemical potentials midway between those of the film's equilibria with its two neighbouring solids. In rev-vdW-DF2's tests of this slab with Cl, CO and an adatom, a finer k-mesh than the energies' moved an energy of adsorption by up to 0.01 eV (1.1%), a wider cell (where the site was the same) by 0.006 eV (0.5%), and more held layers by 0.04 eV (3.5%), where the percentages are of those energies' mean size. The film is taken to be this form of the crystal, though it may grow in another, or be amorphous.", "method": "Plane-wave PAW DFT. rev-vdW-DF2 made the structures and vibrations, from starts that learned potentials proposed, and r²SCAN+rVV10, optB88-vdW and RPBE are single points on those structures. optB88-vdW is close kin to rev-vdW-DF2, so their agreement shows little, and RPBE has no dispersion, so it binds large fragments too weakly. A star marks what is adsorbed. Each fragment is alone in its cell on a clean face, where a film that grows is crowded and rough. Energies are electronic, with no zero-point energy unless they say so. The slab is Ti24Si48, with its lowest 30 atoms held, in a cell of 1.36 nm² by 25 Å, with a dipole correction. Its k-mesh is 2×2 shifted for structures and 3×3 for energies, which are extrapolated from a Gaussian smearing of 0.2 eV. Each energy had a search for lower electronic states. rev-vdW-DF2's also tested for a magnet, and the other methods have spin only where it found one. Free molecules and solids were relaxed in rev-vdW-DF2 too, in cells and meshes of their own, and each method has one cutoff for them and the slab. Atoms count as bonded within 1.22 times the sum of their covalent radii plus 0.1 Å, and hollows of different stacking aren't told apart. Wavenumbers are with the slab held still, so by the reduced mass the stretch of a bond to one of its atoms is too low, by up to about half where that atom is much the lighter.", "search": "The learned potential PET-MAD relaxed 112 starts, which were made by docking it at random sites. It then tried 96 changes to the lowest. Another learned potential relaxed 144 more starts. DFT relaxed 5 of the proposed structures.", "known_errors": ["Against 9 binding energies of H, O and small molecules on Ru, Rh and Ir, derived from measurements, the mean absolute error was 0.33 eV (29% of the mean size) in rev-vdW-DF2, 0.49 (43%) in r²SCAN+rVV10, 0.33 (29%) in optB88-vdW and 0.29 (25%) in RPBE. In rev-vdW-DF2, all of them were too strong. RPBE's error is mostly that of NH₃ and two alkanes, which it binds too weakly or not at all. In rev-vdW-DF2, 7 differences between them of over 0.2 eV (0.61 on average) were 25% off, and 100% had the right sign. So rev-vdW-DF2 missed our pass mark (0.2 eV and 25%, with differences under 50% off and 85% right in sign). Trends between faces are barely tested. No measured case had a halogen, a precursor or a large ligand, or was on Mo or a compound.", "In all 26 whole reactions that were checked against tabulated enthalpies (of metal halides, carbonyls and RuO₄), all four methods put the way from the gaseous precursor to the film too far uphill, by a mean 1.6 to 1.9 eV a molecule (47% to 57% of the mean size). Their spread doesn't show this error, and how it's shared among the steps is unknown.", "A random 75 early fragments were searched again, about three times as hard and from another seed. In rev-vdW-DF2 that found a state over 0.1 eV lower (3% of a mean formation energy) in 6 of them, by at most 0.8 eV. The larger ones among them had had about 50 to 65 starts on PET-MAD, where later ones have 112."], "formation_energy_eV": {"reaction": "Ti(solid) + 6 CH4(g) + 2 H2O(g) → Ti(CH3CH(CH3)O)2* + 7 H2(g)", "rev-vdW-DF2": 0.75, "r²SCAN+rVV10": 1.08, "optB88-vdW": 0.44, "RPBE": 3.02, "range": "2.58 eV, 195% of their mean size (0.64 eV without RPBE)", "signs": "agree"}, "in_rev-vdW-DF2": {"bonded": "Ti to 4 Si and 1 Ti; O to 1 Si", "bonds_to_the_slab_Å": {"Ti1–Si(s)": [2.59, 2.7, 2.77, 2.85], "Ti1–Ti(s)": [2.9], "O23–Si(s)": [1.85]}, "own_bonds_Å": {"C2–C6": 1.52, "C6–C8": 1.52, "Ti1–O12": 1.78, "C6–O12": 1.43, "C13–C17": 1.52, "C17–C19": 1.52, "Ti1–O23": 2.0, "C17–O23": 1.46}, "bader_charge_e": 0.28, "bader_charges_e": {"Ti1": 1.56, "C2": 0.02, "C6": 0.51, "C8": 0.02, "O12": -1.08, "C13": 0.03, "C17": 0.45, "C19": 0.02, "O23": -1.31}, "work_function_eV": {"clean": 4.68, "with_it": 3.79}, "d_band_centre_of_the_bonded_atoms_when_clean_eV": 1.04, "largest_move_of_a_slab_atom_Å": 0.36, "poses_and_their_eV_above_it_on_the_structures_mesh": [["Ti to 4 Si and 1 Ti; O to 1 Si", 0.0], ["Ti to 4 Si and 1 Ti; O to 1 Si", 0.03], ["Ti to 3 Si and 2 Ti; O to 1 Si", 0.08]], "structure_Å": "Ti1 0.00 0.00 1.05; C2 -2.84 -0.57 3.60; H3 -3.35 -0.67 2.63; H4 -2.72 0.50 3.82; H5 -3.47 -1.03 4.38; C6 -1.48 -1.26 3.55; H7 -0.97 -1.14 4.53; C8 -1.58 -2.74 3.21; H9 -2.09 -2.88 2.24; H10 -2.15 -3.28 3.98; H11 -0.58 -3.20 3.14; O12 -0.66 -0.61 2.59; C13 2.49 1.16 3.59; H14 1.78 0.38 3.92; H15 2.87 1.69 4.47; H16 3.33 0.67 3.08; C17 1.80 2.14 2.65; H18 2.52 2.89 2.28; C19 0.60 2.84 3.27; H20 0.12 3.51 2.55; H21 -0.14 2.10 3.61; H22 0.92 3.43 4.14; O23 1.36 1.40 1.47; Ti(s) 0.09 0.28 -1.83; Si(s) -0.96 -1.97 -0.64; Si(s) 1.79 1.75 -0.30; Si(s) 1.35 -2.12 0.07; Si(s) -1.73 1.66 0.08"}, "run_times": ["a search for a fragment's poses with the learned potential PET-MAD (95 atoms): 751 s on 16 vCPUs (AMD EPYC).", "relaxations with a learned potential, and not DFT (95 atoms): 31 s on one shared H100.", "rev-vdW-DF2 relaxation of a slab, 6 runs (72 to 95 atoms): 25 to 478 s each on 16 vCPUs (AMD EPYC, Intel Xeon).", "rev-vdW-DF2 single point on a slab, with a search for lower electronic states, 3 runs (72 to 95 atoms): 14 to 287 s each on 16 vCPUs (AMD EPYC).", "r²SCAN+rVV10 single point on a slab, with a search for lower electronic states, 2 runs (72 to 95 atoms): 85 to 106 s each on 16 vCPUs (AMD EPYC).", "optB88-vdW single point on a slab, with a search for lower electronic states, 2 runs (72 to 95 atoms): 27 to 98 s each on 16 vCPUs (AMD EPYC).", "RPBE single point on a slab, with a search for lower electronic states, 2 runs (72 to 95 atoms): 19 to 179 s each on 16 vCPUs (AMD EPYC, Intel Xeon).", "rev-vdW-DF2 force constants of an adsorbate by finite differences in the DFT code, 4 runs (95 atoms): 422 to 1,659 s each on 16 vCPUs (AMD EPYC, Intel Xeon)."]}